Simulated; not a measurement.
{"formula": "C24H8", "space_group": "Cmc2_1", "property": "relaxed structure and formation energy", "method": {"name": "r²SCAN+rVV10", "program": "dft", "known_error": "On molecular and organic crystals with hydrogen in our tests, none with a Hubbard U, it put 14 formation energies 0.1 eV per atom below their measured enthalpies, and made volumes 5% too small, on average. Its competing phases and elements may have used any of our builds. Put on one zero, their energies agreed within 0.13 meV per atom in nine of ten, but about one magnetic run in fifty ended in another state."}, "notes": ["The hull is built from a list of measured and predicted phases of these elements, in the same method. Most of those were relaxed by a learned potential and then loosely by DFT, which in a few left the potential's cell as it was.", "The formation energy leaves out zero-point energy, which matters with so much hydrogen.", "The cohesive energy is relative to free atoms, and not to free molecules.", "An organic compound can lie far above the hull and still keep, since its bonds change only over high barriers.", "The groups are judged by their atoms' distances, and leave out bonds to metals.", "A label such as C1 counts that element's sites, in the structure's order.", "The formation energy is relative to graphite and H₂ molecules."], "caution": "Some of these results are doubtful; see the notes after them.", "structure": {"cell": {"a": 20.834, "b": 8.041, "c": 9.441}, "sites": [["C", "8b", 0.0327, 0.1206, 0], ["C", "8b", 0.0327, 0.3557, 0.4885], ["C", "8b", 0.0712, 0.1202, 0.1201], ["C", "8b", 0.071, 0.462, 0.4091], ["C", "8b", 0.1081, 0.118, 0.2212], ["C", "8b", 0.1077, 0.4494, 0.8413], ["C", "8b", 0.1492, 0.1123, 0.3299], ["C", "8b", 0.149, 0.3512, 0.7721], ["C", "8b", 0.1884, 0.2621, 0.7127], ["C", "8b", 0.188, 0.1043, 0.427], ["C", "8b", 0.2364, 0.1606, 0.6581], ["C", "8b", 0.2361, 0.0876, 0.5279], ["H", "8b", 0.0572, 0.1193, 0.8984], ["H", "8b", 0.0575, 0.266, 0.5551], ["H", "8b", 0.2225, 0.3619, 0.2263], ["H", "8b", 0.2229, 0.4895, -0.0003]], "relaxed_in": "r²SCAN+rVV10", "before_relaxation": {"source": "a measured one from the Crystallography Open Database", "space_group": "Cmc2_1", "cell": {"a": 20.8, "b": 8.276, "c": 9.536}, "sites": [["C", "8b", 0.0324, 0.1212, 0], ["C", "8b", 0.0325, 0.3611, 0.4759], ["C", "8b", 0.0712, 0.1208, 0.121], ["C", "8b", 0.071, 0.4678, 0.3974], ["C", "8b", 0.1071, 0.1186, 0.2204], ["C", "8b", 0.1068, 0.4457, 0.832], ["C", "8b", 0.1493, 0.113, 0.3314], ["C", "8b", 0.1488, 0.3454, 0.7632], ["C", "8b", 0.1874, 0.2593, 0.7081], ["C", "8b", 0.1877, 0.105, 0.4252], ["C", "8b", 0.2364, 0.1572, 0.6536], ["C", "8b", 0.2365, 0.088, 0.5275], ["H", "8b", 0.0551, 0.122, 0.9098], ["H", "8b", 0.0554, 0.283, 0.5408], ["H", "8b", 0.2251, 0.358, 0.2128], ["H", "8b", 0.2259, 0.48, 0.0008]]}}, "values": {"formation_energy_eV_per_atom": 0.611, "energy_above_hull_meV_per_atom": 692, "cohesive_energy_eV_per_atom": 5.75, "band_gap_eV": 1.12, "gap_is_direct": false, "least_direct_gap_eV": 1.14, "density_g_per_cm3": 1.24, "volume_Å3_per_atom": 12.36, "magnetic_order": "none", "covalent_groups_of_non_metals_per_formula_unit": {"C24H8": 1}, "dimensions_of_bonding": 0, "is_polar": true, "nearest_neighbours_Å": {"C–H": 1.09, "C–C": 1.22}, "neighbours": {"C1, C2, C11 and C12": "1 H at 1.09 Å and 2 C at 1.36 to 1.39 Å (C–C–C 125 to 126°)", "C3, C4, C9 and C10": "2 C (1 at 1.22 to 1.23 and 1 at 1.39 Å) (174 to 176° apart)", "C5, C6, C7 and C8": "2 C at 1.22 to 1.34 Å (178° apart)", "H1, H2, H3 and H4": "1 C at 1.09 Å"}, "lowest_mixture_of_other_formulas": [{"formula": "C", "share_of_atoms": 0.688}, {"formula": "CH4", "space_group": "I-43m", "share_of_atoms": 0.312, "formation_energy_eV_per_atom": -0.258, "structure_is_from": "the Materials Project"}], "energy_above_that_mixture_meV_per_atom": 692}, "measured": ["Measured at 156 K: a = 20.800 Å, b = 8.276 Å and c = 9.536 Å (Suzuki et al., Organic letters, 2010; COD 1502975). The relaxed volume is 3.6% smaller. In the measured cell, the relaxed fractional coordinates put every atom but H within 0.10 Å of its measured place, and every H within 0.18 Å. A measured place of H is often rough, above all where it was found with X-rays, which hardly see H and put it too near the atom that it is bonded to.", "Measured: volume 12.82 Å³/atom (156 K, diffraction)."], "notes_on_the_results": {"notes": ["DFT reaches this structure both by itself and after a learned potential has taken the relaxation's first steps. No distortion of lower symmetry was looked for, except any that an order of spins or orbitals brings, so the crystal may be unstable against one.", "The strongest bonds, judged by their lengths, form separate C₂₄H₈ groups, and the shortest contact between those is C–H at 2.71 Å. Between atoms other than H it is C–C at 3.28 Å.", "Another structure of this formula, one from the Materials Project in space group P2_1/m, whose strongest bonds, judged by their lengths, form chains, lies 563 meV per atom below the crystal. That structure has a formation energy of 0.049 eV per atom and 8.5 Å³ per atom, and is listed with 8 atoms in its primitive cell. On its own mesh of k-points, that structure's gap is zero in r²SCAN+rVV10.", "No moments survive from a start with parallel spins.", "The band gap is indirect, from a point near k = (1, 0.37, 0.4) to a point near k = (0, 0.56, 0.22). At their nearest, the two edges' k-points lie 0.13 Å⁻¹ apart. The least direct gap lies at a point near k = (0, 0.57, 0.35). Here k is in the reciprocal axes of the conventional cell.", "In our tests on crystals of molecules, so narrow a gap in r²SCAN+rVV10 was typically 25 to 40% narrower than HSE06's, which may itself be too narrow."]}, "run_times": {"relaxation_and_ground_state": ["The learned potential PET-MAD, first guess at the structure, which DFT may not use (64 atoms): 35 s on 4 vCPUs (AMD EPYC).", "r²SCAN+rVV10 single point, 2 runs (64 atoms, 3×3×3 k-mesh, spin-polarised): 18 to 41 s each on 16 vCPUs.", "r²SCAN+rVV10 relaxation, 5 runs (64 atoms): from 21 s (48 k-points, 2 steps) to 95 s (3×3×3 k-mesh, 13 steps) on 16 vCPUs, summing to 3.2 min.", "r²SCAN+rVV10 single point with band energies, 3 runs (64 atoms, 3×3×3 k-mesh): from 55 s (bands at 38 k-points) to 58 s (bands at 28 k-points) on 16 vCPUs (Intel Xeon), summing to 2.8 min.", "Together these used 1.9 vCPU-hours."]}}